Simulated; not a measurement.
{"property": "capture of carriers at a defect's level", "host": "Hf₀.₅Zr₀.₅O₂ in hafnia's polar orthorhombic form, with Hf and Zr in alternate (001) planes", "formula": "HfZrO4", "space_group": "Pc", "defect": "Sr on a site of Hf next to Ti on a site of Hf", "symbol": "Sr_Hf–Ti_Hf", "level": "(+1/0)", "series": ["Capture at the levels of Sr_Hf–Ti_Hf in Hf₀.₅Zr₀.₅O₂ in hafnia's polar orthorhombic form, with Hf and Zr in alternate (001) planes", "Capture at the (+1/0) level of Sr_Hf in Hf₀.₅Zr₀.₅O₂ in hafnia's polar orthorhombic form, with Hf and Zr in alternate (001) planes, alone and with a neighbouring defect", "Capture at the (+1/0) level of Ti_Hf in Hf₀.₅Zr₀.₅O₂ in hafnia's polar orthorhombic form, with Hf and Zr in alternate (001) planes, alone and with a neighbouring defect"], "method": "Every value is calculated by DFT, and not measured, in our plane-wave PAW DFT code. Each is under its method's name: the screened hybrid HSE06; DD-r²SCAN, which is r²SCAN with a share of 1/ε∞ = 0.205 of unscreened exact exchange; the middle-range hybrid HISS; or plain r²SCAN, whose gap is too narrow. The cell has 144 sites, on r²SCAN's lattice, with one mean-value k-point and smooth cutoffs centred on 510 eV (HSE06 and HISS) and 540 eV (DD-r²SCAN and r²SCAN). Each charge's start came from a search of many sites, shapes and spins in r²SCAN and HSE06, on an earlier build. HSE06 relaxed those starts. To find two states that a downhill path joins, one charge's structure is then given the other charge and relaxed. Each method relaxed both states at those spins, and followed each along the line through the minima, with closed shells kept unpolarised. Lower electronic states were searched for at both minima's structures, and not at the other points. The points take a looser SCF tolerance than the default, which moved a test's energy by under 0.2 meV. Where the carrier leaves its orbital on the defect, the difference of the two curves is extended as a straight line. Levels have Kumagai and Oba's correction (Phys. Rev. B 89, 195205), and count from that method's own band edges. The ions beyond the cell are added, as a second vibration that a point charge displaces, to the relaxation energies, Huang–Rhys factors, light, barriers and cross-sections. Cross-sections follow Alkauskas, Yan and Van de Walle (Phys. Rev. B 90, 075202), on each method's anharmonic curves. All take HSE06's electron–phonon coupling with the bands within 26 meV of the edge, uncorrected for the cell's charge, and a point charge's Sommerfeld factor at HSE06's harmonic mean mass. That analysis is by our own code. There is no spin–orbit coupling, dispersion term, vibrational entropy or narrowing of the gap by vibrations.", "lab_check": {"result": "This kind missed most of the marks that were set before it was compared with measurements. Only its levels passed. The figures are HSE06's, mostly for Si, Ge and GaN, and no gate oxide or silicon nitride was checked.", "levels": "Passed in HSE06 and DD-r²SCAN, and missed in the other two. 55 of 57 were found, and missed by 0.13 eV on average (10% of the gap), and by up to 0.67. DD-r²SCAN's missed by 0.13, HISS's by 0.18 and r²SCAN's by 0.28. Differences within a host missed by 0.14 eV, which is 90% of their mean size, though those over 0.2 eV had the right sign in 93% of pairs. The only three in oxides (Ga₂O₃ and ZnO) were all about 0.4 eV too shallow (34 to 71% of their depth). HSE06's gaps of GaN and AlN are 8% too narrow, and the other hybrids' 5 to 16% too wide. Oxides' gaps may be further off.", "relaxation_energies": "Missed. 20 were too large by 0.17 eV on average (53% of the measured mean), as an offset and not a factor, and the other hybrids' were larger still. In GaN about 0.07 eV of that comes from how the measured ones are defined. Changes within a host were good to 28%, and those over 0.1 eV had the right sign in 96% of pairs. Ten phonon energies were 37% too low, largely as they leave out the ions beyond the cell.", "light": "Missed. All 16 energies were too low, by 0.45 eV on average (17%; DD-r²SCAN's missed by 12% and HISS's by 11%) and by up to 1.3 in ZnO, though changes over 0.2 eV within a host all had the right sign. Ten widths in GaN were within 11% on average, but their order was unreliable.", "cross_sections": "Missed badly. 30 of 44 got a value. The 16 that release under three times their relaxation energy were off by a median factor of 10, and by up to 10⁵. The other 14 were off by a median factor of about 6,000, and by up to 10¹⁰ or more, nearly all too low, as were all 7 at attractive centres.", "barriers": "Missed. The cross-sections' own had a value for only 11, which missed by 0.02 eV on average, or as much as their size. Of the 16 classical barriers on the curves, 8 were under 0.1 eV, and the rest were 0.12 to 2.3 eV. So a high barrier or a small cross-section here doesn't show that the real capture is slow."}, "known_error": "A random sample, of 69 levels of 25 defects, was repeated in HSE06 in a cell about twice as large, at one k-point. In gaps over 2 eV the levels moved by 0.3% of the gap on average, the relaxation energies by 1.5% of their mean and the barriers by 5% of theirs. In narrower gaps those were 1.3%, 7% and 27%, the last mostly in a few cases. Cross-sections typically moved under twofold, but at worst by over 10⁵ (in Ge). By the later, fuller set of those repeats, about one in nine distances between the minima, and one in seven Huang–Rhys factors, moved by 10% or more. Searching 26 crossings in all coordinates changed their barriers by about 20% of their mean, and lowered 5 by over 0.1 eV. In a small cell, VASP's HSE06 repeated 172 sums of the two relaxation energies to 0.3% of their mean in the wider gaps, and to 0.5% in the narrower. In one more it ended in another electronic state, and was 55% higher. A barrier that rests on an extended curve is rough. Searching 61 defects again, with three times the random moves, found a lower state at 7 of their 183 stable charges (4%).", "definitions": "Q is the mass-weighted distance along the straight line from the higher charge's minimum (x = 0) to the lower's (x = 1). A charge's relaxation energy is its energy at the other's structure above its own minimum. Its phonon energy is from the cell's curvature along Q about that minimum, and its Huang–Rhys factor counts the phonons in its relaxation. A barrier on the curves is the least classical energy at which the two states meet, with the carrier at its band's edge. Tunnelling or a crossing off the line can make a real activation energy far lower, and a repulsive centre's field adds to it. Marcus's is (released − λ)²/4λ, for the mean relaxation energy λ, where the two are within twofold. A capture is inverted if it releases more than the final charge's relaxation energy. Light's energies are vertical ones, between the level and that band's edge. They're given where they lie in the gap and both charges keep the carrier on the defect, and don't show that it glows. A width is at half height, for a Gaussian. It takes one vibration along the line for all those in the cell, and so is narrower than they would give wherever soft and stiff ones both take part. A cross-section is for direct capture by many phonons alone, into one final structure, and is the coefficient over √(3kT/m), with the density-of-states mass. It leaves out capture through excited or hydrogen-like states, other vibrations, Auger capture and light, so a real one can be far larger. The carrier is taken to be in its band, though many oxides trap holes by themselves. A host's atom between the sites, with an empty site beside it, has sometimes just swung aside by about 1 Å, with its bonds whole. A small v is a vacancy.", "notes_with_values_in_HSE06_unless_they_name_another_method": ["In this host HSE06 traps a hole with no defect, about 0.35 eV from its band's edge. So a defect binds one only by as much as its level is deeper than that.", "Some of these results are doubtful; see the notes after them."], "band_gap_eV": {"HSE06": 5.62, "DD-r²SCAN": 6.33, "HISS": 6.49, "r²SCAN": 4.47}, "level_above_valence_band_eV": {"HSE06": 0.69, "DD-r²SCAN": 1.04, "HISS": 1.07, "r²SCAN": 0.09}, "distance_between_the_minima_u½Å": {"HSE06": 3.47, "DD-r²SCAN": 3.49, "HISS": 3.55, "r²SCAN": 3.15}, "longest_move_of_an_atom_Å": {"HSE06": 0.32, "DD-r²SCAN": 0.32, "HISS": 0.34, "r²SCAN": 0.27}, "part_of_each_relaxation_energy_from_ions_beyond_the_cell_eV": 0.29, "states": [{"charge": 1, "net_spin_μB": 1, "structure_in_HSE06": "One O lies between the sites, with 1 O at 1.44 Å, 1 Ti at 2.03 Å, 1 Zr at 2.23 Å and 1 Sr at 2.86 Å. One Sr lies on a 7-fold site of Hf, with 8 O at 2.36 to 2.91 Å. One Ti lies 0.66 Å from a 7-fold site of Hf, with 7 O at 1.82 to 2.60 Å. A 3-fold site of O is empty, 1.12 Å from the O, 1.77 Å from the Sr and 2.54 Å from the Ti.", "relaxation_is_a_rough_one_from_an_extended_curve_in": "HSE06, DD-r²SCAN, HISS and r²SCAN", "relaxation_energy_eV": {"HSE06": 1.15, "DD-r²SCAN": 1.23, "HISS": 1.38, "r²SCAN": 1.11}, "phonon_energy_meV": {"HSE06": 27, "DD-r²SCAN": 28, "HISS": 30, "r²SCAN": 24}, "Huang_Rhys_factor": {"HSE06": 35.0, "DD-r²SCAN": 37.0, "HISS": 40.0, "r²SCAN": 38.0}}, {"charge": 0, "net_spin_μB": 0, "structure_in_HSE06": "One O lies between the sites, with 1 O at 1.44 Å, 1 Ti at 2.02 Å, 1 Zr at 2.23 Å and 1 Sr at 2.84 Å. One Sr lies 0.31 Å from a 7-fold site of Hf, with 8 O at 2.34 to 2.84 Å. One Ti lies 0.66 Å from a 7-fold site of Hf, with 7 O at 1.82 to 2.59 Å. A 3-fold site of O is empty, 1.12 Å from the O, 1.76 Å from the Sr and 2.53 Å from the Ti.", "relaxation_energy_eV": {"HSE06": 1.57, "DD-r²SCAN": 1.61, "HISS": 1.76, "r²SCAN": 1.27}, "phonon_energy_meV": {"HSE06": 28, "DD-r²SCAN": 29, "HISS": 30, "r²SCAN": 28}, "Huang_Rhys_factor": {"HSE06": 48.0, "DD-r²SCAN": 49.0, "HISS": 54.0, "r²SCAN": 39.0}}], "electron_capture": {"reaction": "Sr_Hf–Ti_Hf(+1) + e⁻ → Sr_Hf–Ti_Hf(0)", "centre": "attractive", "energy_released_eV": {"HSE06": 4.93, "DD-r²SCAN": 5.29, "HISS": 5.42, "r²SCAN": 4.38}, "barrier_rests_on_an_extended_curve_in": "HSE06 and r²SCAN", "Marcus's_barrier_eV": {"HSE06": 2.35, "DD-r²SCAN": "over 2.5", "HISS": 2.35, "r²SCAN": 2.15}, "emitted_light_eV": {"HSE06": 3.37, "DD-r²SCAN": 3.68, "HISS": 3.66, "r²SCAN": 3.12}, "its_width_at_0_K_eV": {"HSE06": 0.62, "DD-r²SCAN": 0.63, "HISS": 0.66, "r²SCAN": 0.58}, "doubts_on_the_cross_section": "In HSE06 the capture releases over three times its relaxation energy, where one vibration gives far too little, and other routes usually take over. An attractive centre often captures much faster through its hydrogen-like states.", "direct_multiphonon_cross_section_at_300_K_cm²": {"HSE06": "under 1e-24", "DD-r²SCAN": "under 1e-24", "HISS": "under 1e-24", "r²SCAN": "under 1e-24"}, "in_HSE06": {"coupling_eV_per_u½Å": 0.014, "coupling_taken_at": "Sr_Hf–Ti_Hf(+1)", "Sommerfeld_factor_at_300_K": 9.2}}, "hole_capture": {"reaction": "Sr_Hf–Ti_Hf(0) + h⁺ → Sr_Hf–Ti_Hf(+1)", "centre": "neutral", "energy_released_eV": {"HSE06": 0.69, "DD-r²SCAN": 1.04, "HISS": 1.07, "r²SCAN": 0.09}, "barrier_rests_on_an_extended_curve_in": "HSE06, DD-r²SCAN, HISS and r²SCAN", "barrier_on_the_curves_eV": {"HSE06": 0.06, "DD-r²SCAN": 0.01, "HISS": 0.02}, "Marcus's_barrier_eV": {"HSE06": 0.08, "DD-r²SCAN": 0.02, "HISS": 0.04, "r²SCAN": 0.26}, "absorbed_light_that_frees_the_carrier_eV": {"HSE06": 2.25, "DD-r²SCAN": 2.65, "HISS": 2.84, "r²SCAN": 1.35}, "doubts_on_the_cross_section": "A value over 1.7e-14 cm² passes what s-wave scattering allows at 300 K, so it only shows that the capture is very fast.", "direct_multiphonon_cross_section_at_300_K_cm²": {"HSE06": 7.6e-15, "DD-r²SCAN": 4.5e-14, "HISS": 2.8e-14, "r²SCAN": 4.3e-18}, "its_range_among_the_hybrids_in_decades": 0.8, "in_HSE06": {"coupling_eV_per_u½Å": 0.04, "coupling_taken_at": "Sr_Hf–Ti_Hf(+1)", "Sommerfeld_factor_at_300_K": 1.0, "coefficient_at_300_K_cm³_per_s": 5.6e-08, "cross_section_cm²": {"150 K": 6.2e-15, "450 K": 8.5e-15}, "its_activation_energy_near_300_K_eV": 0.01}}, "agreement_between_methods": {"the_level_lies": {"in the gap's lower half": "HSE06, DD-r²SCAN, HISS and r²SCAN"}, "the_lower_barrier_on_the_curves_is": {"the hole's": "HSE06, DD-r²SCAN, HISS and r²SCAN"}, "the_electron's_capture_is": {"inverted": "HSE06, DD-r²SCAN, HISS and r²SCAN"}, "the_hole's_capture_is": {"not inverted": "HSE06, DD-r²SCAN, HISS and r²SCAN"}, "range_of_λ_among_the_hybrids_as_percent_of_its_mean": 15}, "atoms_in_HSE06": {"orbital_that_takes_the_carrier": "By Löwdin's projections at x = 0.5 and one k-point, which can make like atoms differ, it has 43% on O14 (mostly p) and 36% on O12 (mostly p), and 13% on the half of the atoms that is furthest from the defect.", "bonds_and_near_distances_that_change_most_Å_from_+1_to_0": ["O12–O14 2.26 → 2.68", "O13–Sr1 3.247 → 3.419", "O12–Sr1 2.506 → 2.359", "Zr3–O14 2.254 → 2.133", "O16–Hf1 2.148 → 2.254", "Zr2–O15 2.186 → 2.283", "Hf2–O13 2.246 → 2.155"], "columns": "atom | place at x = 0, in Å from the defect's middle | move to x = 1, in Å | moments at x = 0 and 1, in μB | Bader charges likewise", "nearest_atoms": ["O1 | -0.08 0.90 -0.53 | 0.01 0.01 0.00 | 0.00 0.00 | -0.72 -0.72", "Sr1 | 1.26 -1.50 0.26 | -0.06 0.00 0.04 | 0.02 0.00 | 1.62 1.62", "Ti1 | -1.69 0.65 0.68 | 0.01 0.01 0.00 | 0.00 0.00 | 2.40 2.39", "O2 | -0.07 2.28 -0.92 | -0.02 0.01 0.01 | 0.00 0.00 | -0.75 -0.75", "O3 | -2.09 -0.75 -0.42 | 0.01 0.00 0.01 | 0.00 0.00 | -1.28 -1.28", "O4 | -0.64 -0.12 1.98 | 0.01 0.00 0.00 | 0.00 0.00 | -1.29 -1.30", "O5 | -2.67 1.95 1.59 | 0.00 0.00 -0.01 | 0.00 0.00 | -1.32 -1.32", "Zr1 | 1.10 1.03 -2.41 | 0.02 0.00 0.00 | 0.00 0.00 | 2.70 2.70", "O7 | -0.13 -2.81 1.63 | -0.02 -0.02 0.03 | 0.00 0.00 | -1.36 -1.37", "O8 | -2.84 1.95 -0.94 | 0.00 0.01 0.00 | 0.00 0.00 | -1.37 -1.37", "O9 | 1.99 -0.61 2.34 | -0.02 -0.03 0.05 | 0.00 0.00 | -1.34 -1.34", "O10 | -0.31 -2.81 -1.06 | -0.01 -0.01 0.00 | 0.00 0.00 | -1.37 -1.38", "O11 | 2.57 -3.17 -1.05 | -0.03 -0.02 0.01 | 0.00 0.00 | -1.38 -1.38", "O12 | 3.50 -0.65 -0.49 | -0.30 0.06 -0.08 | 0.43 0.00 | -1.10 -1.37", "O13 | 1.92 -0.75 -2.84 | -0.02 0.03 -0.13 | 0.01 0.00 | -1.37 -1.36", "Zr2 | 3.76 -1.78 -2.28 | -0.06 0.05 0.06 | 0.00 0.00 | 2.75 2.75", "Hf1 | 4.05 1.10 0.36 | 0.01 -0.13 -0.08 | -0.01 0.00 | 2.76 2.76", "O14 | 5.69 -0.10 -0.43 | 0.12 0.07 0.01 | 0.48 0.00 | -1.08 -1.38", "O15 | 5.29 -2.75 -3.50 | 0.00 0.01 0.01 | 0.00 0.00 | -1.38 -1.38", "Zr3 | 6.33 0.98 -2.31 | 0.01 -0.03 0.06 | 0.01 0.00 | 2.74 2.74"]}, "curves_in_HSE06": {"columns": "x | Q in u½Å | the cell's energy in eV above its own minimum, of Sr_Hf–Ti_Hf(+1) | of Sr_Hf–Ti_Hf(0). Brackets mark a point that the curve leaves out, as one charge's electrons are changing their state there or before it, and a dash one that wasn't obtained.", "points": ["-1.34 | -4.65 | 2.632 | (7.519)", "-1.02 | -3.55 | 1.430 | (5.803)", "-0.70 | -2.44 | 0.627 | 4.015", "-0.37 | -1.30 | 0.165 | 2.518", "0.00 | 0.00 | 0.000 | 1.281", "0.25 | 0.87 | 0.064 | 0.702", "0.50 | 1.74 | 0.241 | 0.305", "0.75 | 2.61 | 0.501 | 0.075", "1.00 | 3.47 | (0.756) | 0.000", "1.34 | 4.66 | (0.878) | 0.133", "1.73 | 6.00 | – | 0.592", "2.13 | 7.39 | – | 1.396", "2.55 | 8.85 | – | 2.599"]}, "host_crystal": {"primitive_cell_Å": ["0.0000 5.0511 0.0000", "-0.0077 0.0000 5.0781", "5.2654 0.0000 -0.0080"], "supercell_matrix": [[-2, 1, -1], [1, -2, -1], [-1, -2, 1]], "nearest_image_Å": 12.5, "means_over_directions_in_r²SCAN": {"optical_permittivity": 4.88, "static_permittivity": 23.6, "mean_longitudinal_optical_phonon_meV": 83}, "masses_of_one_band_and_valley_in_HSE06": {"electron": {"density_of_states": 1.8, "harmonic_mean": 1.8}, "hole": {"density_of_states": 2.5, "harmonic_mean": 1.7}}}, "notes_on_the_results": {"notes_with_values_in_HSE06_unless_they_name_another_method": ["With no defect, this host traps two holes in HSE06 as an O–O bond, and this level is little deeper than that, if at all. "]}, "run_times": ["HSE06 relaxation and search for lower electronic states in our DFT code, 3 runs (144 atoms): 31 to 46 s each on one H100.", "HSE06 in our DFT code: both charges' relaxations, the points of both curves, and the searches for lower electronic states (144 atoms): 227 s on one H100.", "HSE06 relaxation of the perfect supercell, and band edges in the primitive cell, in our DFT code (144 atoms): 24 s on one H200.", "HSE06 electron–phonon couplings with the band edges in our DFT code (144 atoms): 103 s on one H100.", "DD-r²SCAN in our DFT code: both charges' relaxations, the points of both curves, and the searches for lower electronic states (144 atoms): 305 s on one H100.", "DD-r²SCAN relaxation of the perfect supercell, and band edges in the primitive cell, in our DFT code (144 atoms): 24 s on one H200.", "HISS in our DFT code: both charges' relaxations, the points of both curves, and the searches for lower electronic states (144 atoms): 433 s on one H100.", "HISS relaxation of the perfect supercell, and band edges in the primitive cell, in our DFT code (144 atoms): 34 s on one H200.", "r²SCAN in our DFT code: both charges' relaxations, the points of both curves, and the searches for lower electronic states (144 atoms): 1,052 s on 32 vCPUs (Intel Xeon 6975P-C).", "r²SCAN relaxation of the perfect supercell, and band edges in the primitive cell, in our DFT code (144 atoms): 17 s on 32 vCPUs (AMD EPYC)."]}